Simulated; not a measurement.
{"formula": "Y4FeAu", "space_group": "C2/c", "property": "orbital make-up of the electronic states", "method": {"name": "r²SCAN, with Löwdin's projections of the states", "program": "our DFT code", "known_error": "In our tests on 61 crystals, our DFT code and VASP agreed within 0.05 eV on a centre and 1 point on a share nine times in ten, but another choice of orbitals often changes a share by 10 to 60% of itself, and typically moves a centre by 0.1 eV, or by 0.3 for an early metal's d and 0.7 for a metal's p."}, "notes": ["Our DFT code projects the states on free atoms' orbitals, made orthogonal by Löwdin's method, and our own script averages over energy, so counts and shares are approximate.", "A shell's centre is the mean energy of the middle 80% of its filled states, over all its element's atoms, and its marks are the means around their 10% and 90% points. Its count includes its share of the bonds, so a formally empty shell has one too.", "Energies are from the Fermi level, and states are counted down to −12 eV, or −17 for Y 4d. A shell may have gaps between its marks, so its centre is a mean and needn't be a level. Weight in a distant band can pull a mark far out, and the centre too.", "Densities of states are of both spins, and are converged to about 5%, except beside narrow peaks and in dips. Those at the Fermi level are averaged over about 0.1 eV, so beside a steep edge they take in its tail.", "The rest of the states lies in shells that aren't named, such as most elements' outer s, or in no orbital, as between the atoms. Most metals' empty p shells aren't projected on, so their neighbours' counts and shares take in part of that weight.", "The d shell of Y is wide enough to take in part of the neighbours' states, so its weight in the filled states and at the Fermi level can be too high.", "These states are calculated without spin–orbit coupling, which would split Au 5d.", "The remaining notes are on the crystal's structure and ground state.", "r²SCAN puts the magnetic metals Cr, Fe and Co too low in energy beside many of their compounds, so one that has been made can seem unstable, most of all where that element is among its competing phases.", "r²SCAN can give a metal moments that are too large, or that the real one lacks, and can choose the wrong order."], "structure": {"cell": {"a": 9.019, "b": 13.225, "c": 6.321, "beta": 122.23}, "sites": [["Y", "8f", 0.1219, 0.1752, 0.0975], ["Y", "8f", 0.2067, 0.4353, 0.2843], ["Fe", "4e", 0, 0.9994, 0.25], ["Au", "4e", 0, 0.6332, 0.25]], "relaxed_in": "r²SCAN", "starting_structure": "a calculated one from the Alexandria database"}, "values": {"filled_shells": {"Y 4d": {"electrons_per_atom": 2.1, "centre_eV": -1.44, "lower_mark_eV": -4.2, "upper_mark_eV": -0.3}, "Fe 3d": {"electrons_per_atom": 6.8, "centre_eV": -2.2, "lower_mark_eV": -2.9, "upper_mark_eV": -0.6}, "Au 5d": {"electrons_per_atom": 9.5, "centre_eV": -5.12, "lower_mark_eV": -5.3, "upper_mark_eV": -4.9}}, "states_at_the_fermi_level_per_eV_per_atom": 0.74, "mean_states_per_eV_per_atom_in_ranges_from_the_fermi_level": {"−1.5 to 0 eV": 0.98, "−0.3 to 0 eV": 0.86, "0 to 0.3 eV": 0.85, "0 to 1.5 eV": 1.12}, "shares_at_the_fermi_level_percent": {"Y 4d": 65, "Fe 3d": 15, "Au 5d": 1, "the rest": 19}, "states_at_the_fermi_level_per_eV_per_atom_of_its_element": {"Y 4d": 0.72, "Fe 3d": 0.65, "Au 5d": 0.061}}, "ground_state": {"method": "r²SCAN", "program": "our DFT code", "energy_above_hull_meV_per_atom": 125, "magnetic_order": "antiferromagnetic"}, "notes_on_the_results": {"notes": ["Within 1.5 eV of the Fermi level the density of states, per eV and atom and averaged over about 0.1 eV, is highest (1.28) at +0.80 eV. Within 1.5 eV of the Fermi level it is lowest (0.64) at the lower end of that range."]}, "run_times": {"this_property": ["Our DFT code, r²SCAN single point with density of states, 2 runs (24 atoms, 495-point k-mesh for the density of states, spin-polarised): 8.3 min (252 k-points) and 12 min (90 k-points) on 16 vCPUs."]}}